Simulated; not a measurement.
{"material": "amorphous SiO₂/largely crystalline HfO₂ with an oxide layer of 75% Y and 25% Ga", "family": "dipole layers between amorphous silica and largely crystalline hafnia", "design": {"dopant": "Ga", "codopant": "Y", "share": 75}, "added_cations_1e14_per_cm2": {"Ga": 1.81, "Y": 5.44}, "method": "Learned potentials made this structure. NEP89 quenched the two films, and PET-MAD relaxed them, and then, with every mass set to 25 u, melted the middle of the stack at 5000 K, held it at 3200 K for 4.5 ps, cooled it to 1400 K in 9 ps and then to 100 K, and relaxed it. r²SCAN at 500 eV (PAW, Γ point, dipole correction) then relaxed it for up to 12 steps, towards 0.12 eV/Å. Atoms tagged 0 stayed where the potentials put them, and those tagged 2 moved as one body. The undoped stacks' and crystalline oxides' values were calculated beforehand in the DFT code, with the same PAW files. A threshold shift is the vacuum step of a blank, which is the same stack with a layer of HfO₂, less this stack's.", "check_against_measurements": "This method missed its check: for six elements, differences between mean shifts were 0.32 V off, where 0.25 was allowed and predicting no change gives 0.44. That supports a large change's direction, and not its size. The other quantities are unchecked. No measured shift was compared for Ga. Measured with Y alone, in other stacks: −0.14 V for 0.1 nm of its oxide, and −0.22 V for 0.7 nm (Zheng et al., IEEE Transactions on Electron Devices, 2022).", "limits": "There is no silicon channel, gate metal or fixed charge, and the layer was put at the interface by hand. The potentials have no explicit long-range electrostatics. PET-MAD's energies favour large dipoles more than r²SCAN's do, so it probably exaggerates differences between layers. The slab's free faces can set its gap. The melt's height is fixed by an assumed volume for each oxide, which the added thickness mostly repeats.", "note": "This is one small glass. Its step scatters from glass to glass by 0.6 to 1.2 V, depending on the layer, so only the mean of many is a prediction. A state's shares are as the DFT code divides it among the atoms, and another division would give other shares.", "zero_of_the_shifts": "The blank only adds HfO₂ to HfO₂, which should shift nothing, yet its vacuum step lies 0.26 ± 0.05 V from that of the stack with no layer, for an unknown cause. So the zero of these shifts is unsure by about that much, and those from the blank were mostly more negative than the measured ones. This layer's mean shift is negative from the blank and positive from the stack with no layer, so the calculation doesn't show which way it moves a threshold.", "threshold_shift_of_all_cells_V": {"mean": -0.229, "standard_error": 0.067, "cells": 128, "mean_from_the_stack_with_no_layer": 0.036}, "r2SCAN": {"vacuum_step_hafnia_less_silica_eV": -0.958, "slab_gap_eV": 3.974, "highest_filled_state_shares": {"O": 0.95, "Si": 0.0, "Hf": 0.05, "Y": 0.0, "Ga": 0.0}, "lowest_empty_state_shares": {"O": 0.4, "Si": 0.0, "Hf": 0.6, "Y": 0.01, "Ga": 0.0}, "threshold_shift_V": -0.049, "largest_force_left_eV_per_angstrom": 0.095, "dopants": {"Ga": {"effective_coordination_number": 4.46, "oxygen_bond_angstrom": 1.881, "share_of_its_oxygens_on_Si": 0.33, "share_of_its_oxygens_on_Hf": 0.89}, "Y": {"effective_coordination_number": 4.78, "oxygen_bond_angstrom": 2.261, "share_of_its_oxygens_on_Si": 0.33, "share_of_its_oxygens_on_Hf": 0.62}}, "Si_O_Si_bridges": 44, "oxygens_on_one_Si": 8, "O_O_bonds": 0}, "structure_from_the_learned_potentials": {"cell_angstrom": [10.5, 10.5, 29.0], "elements": "O Si O Si O O O O O O Si O Si O O O O Si O Si O O O Si O O Si O O O O Si Si Si O O Si O Si O O O O O O O Si Si Si O Si O Si Si O Si O O O O Si O Si Si O O O O O O Si O O Hf O O Hf Hf Hf Hf O Hf O O Hf O Hf Hf Hf Hf O Hf O O O Hf O O Hf Hf O O O O O O O O O O O Hf Hf O O O O O Hf O Hf Hf O Hf Hf O O O Hf O O O O O O O Hf O O O O O O O O O Y O Ga Y O O Y Y O Y Ga O O O O Y O O", "tags": "01110011101001001010010001100110000011100011000111010000011110111111101121121222211212222111122112211222212212121121222121121112222112111112121111111111111111111111", "positions_angstrom": [[3.092, 1.121, 7.59], [0.424, 8.568, 11.653], [5.446, 6.061, 9.632], [5.724, 9.377, 10.788], [2.183, 6.984, 5.799], [3.866, 6.94, 7.84], [1.812, 2.266, 9.532], [10.376, 7.888, 10.276], [2.608, 0.88, 11.635], [9.058, 6.115, 8.508], [2.734, 9.96, 10.778], [5.565, 9.463, 7.432], [1.804, 0.98, 8.556], [0.247, 5.356, 10.434], [3.583, 2.873, 5.776], [0.832, 9.074, 6.438], [8.962, 0.844, 9.885], [8.568, 6.41, 6.998], [1.848, 10.142, 9.44], [7.041, 9.083, 7.994], [3.903, 4.361, 8.073], [10.416, 7.939, 13.026], [1.005, 6.893, 8.111], [4.42, 4.039, 6.559], [9.868, 6.897, 6.108], [5.607, 7.986, 11.623], [6.698, 1.638, 11.81], [9.535, 0.22, 5.43], [8.294, 2.97, 8.059], [0.004, 10.244, 11.8], [4.208, 9.626, 10.259], [8.001, 0.454, 5.962], [0.483, 0.132, 6.164], [3.167, 1.306, 5.985], [6.786, 10.088, 5.224], [8.024, 4.979, 6.375], [3.43, 4.976, 11.668], [7.957, 1.289, 17.647], [10.195, 4.121, 11.366], [7.524, 7.674, 7.24], [7.779, 2.079, 5.784], [0.487, 0.898, 7.611], [6.778, 9.091, 9.575], [9.484, 4.446, 12.802], [7.997, 10.326, 7.491], [5.934, 3.531, 6.766], [3.774, 6.914, 6.195], [8.301, 2.337, 9.569], [2.183, 2.373, 11.103], [2.054, 8.745, 11.608], [7.532, 3.424, 6.707], [4.95, 5.446, 12.079], [3.947, 5.738, 8.946], [5.308, 9.598, 5.835], [4.627, 8.132, 5.484], [0.841, 7.464, 6.587], [4.285, 0.281, 5.418], [6.822, 2.24, 10.272], [5.949, 0.197, 11.702], [8.2, 9.229, 11.696], [8.937, 0.106, 11.364], [4.343, 5.45, 5.731], [10.425, 6.539, 9.339], [5.923, 6.45, 11.144], [9.119, 3.412, 10.426], [2.403, 5.384, 12.834], [3.414, 3.376, 11.404], [2.998, 5.693, 10.255], [8.26, 1.275, 12.314], [1.712, 0.873, 5.353], [2.437, 5.064, 14.438], [7.388, 6.123, 11.686], [3.728, 3.085, 21.769], [7.854, 5.334, 16.334], [2.803, 6.007, 17.634], [8.928, 8.331, 23.723], [5.7, 8.39, 17.475], [10.225, 3.08, 23.352], [2.314, 8.332, 22.251], [4.977, 3.08, 23.353], [6.448, 10.08, 21.961], [7.933, 10.182, 18.816], [0.691, 0.777, 17.638], [8.977, 6.58, 21.766], [1.121, 9.562, 18.482], [8.928, 1.333, 23.723], [10.225, 6.58, 23.351], [10.226, 10.079, 23.352], [7.562, 1.33, 22.248], [4.122, 10.46, 19.691], [6.63, 3.906, 17.166], [2.732, 6.634, 19.488], [4.955, 4.586, 19.367], [8.977, 10.079, 21.766], [3.679, 8.333, 23.727], [0.605, 5.915, 17.119], [2.399, 1.422, 15.315], [3.678, 4.837, 23.728], [2.312, 4.834, 22.252], [6.056, 6.249, 19.699], [1.22, 8.223, 17.05], [0.869, 4.831, 23.774], [3.678, 1.334, 23.726], [8.928, 4.832, 23.724], [1.2, 6.582, 21.963], [3.113, 3.013, 17.624], [8.979, 3.081, 21.765], [6.122, 8.33, 23.772], [8.048, 3.635, 14.998], [6.45, 3.08, 21.963], [2.311, 8.662, 19.997], [4.976, 10.08, 23.353], [3.738, 0.092, 15.861], [7.463, 7.94, 19.988], [6.121, 1.33, 23.774], [1.379, 3.901, 14.836], [1.199, 3.081, 21.964], [1.2, 10.082, 21.964], [7.563, 4.83, 22.248], [2.505, 1.279, 20.099], [2.312, 1.332, 22.252], [9.267, 7.0, 19.628], [3.273, 10.221, 17.86], [7.562, 8.331, 22.248], [3.388, 3.063, 19.623], [4.599, 7.599, 19.211], [9.786, 5.453, 15.599], [3.728, 10.082, 21.768], [4.976, 6.58, 23.352], [6.449, 6.58, 21.961], [3.728, 6.583, 21.768], [9.744, 9.014, 19.101], [9.043, 6.242, 17.83], [0.87, 8.331, 23.776], [3.933, 4.793, 14.939], [7.468, 9.071, 17.104], [1.259, 2.426, 16.647], [5.871, 9.861, 18.912], [0.547, 4.042, 17.58], [0.87, 1.33, 23.776], [7.665, 5.054, 20.045], [6.121, 4.829, 23.774], [4.988, 1.789, 19.524], [2.314, 9.476, 14.71], [10.17, 2.037, 15.214], [7.662, 1.158, 20.177], [8.342, 8.109, 13.538], [2.406, 4.775, 20.187], [9.949, 3.856, 14.558], [7.047, 4.592, 13.235], [7.236, 6.331, 14.735], [0.695, 6.624, 19.162], [0.493, 0.168, 14.213], [7.739, 1.223, 15.509], [6.266, 6.431, 17.622], [6.943, 2.889, 19.131], [2.5, 7.965, 15.695], [4.278, 8.435, 16.057], [1.8, 6.371, 15.222], [8.96, 9.98, 14.597], [0.862, 3.03, 11.791], [4.529, 4.632, 16.971], [5.564, 0.637, 15.603], [6.145, 2.66, 12.872]]}, "structure_after_r2SCAN": {"cell_angstrom": [10.5, 10.5, 29.0], "elements": "O Si O Si O O O O O O Si O Si O O O O Si O Si O O O Si O O Si O O O O Si Si Si O O Si O Si O O O O O O O Si Si Si O Si O Si Si O Si O O O O Si O Si Si O O O O O O Si O O Hf O O Hf Hf Hf Hf O Hf O O Hf O Hf Hf Hf Hf O Hf O O O Hf O O Hf Hf O O O O O O O O O O O Hf Hf O O O O O Hf O Hf Hf O Hf Hf O O O Hf O O O O O O O Hf O O O O O O O O O Y O Ga Y O O Y Y O Y Ga O O O O Y O O", "tags": "01110011101001001010010001100110000011100011000111010000011110111111101121121222211212222111122112211222212212121121222121121112222112111112121111111111111111111111", "positions_angstrom": [[3.092, 1.121, 7.59], [0.431, 8.542, 11.633], [5.452, 6.058, 9.587], [5.727, 9.355, 10.776], [2.183, 6.984, 5.799], [3.866, 6.94, 7.84], [1.817, 2.264, 9.523], [10.364, 7.857, 10.27], [2.618, 0.85, 11.603], [9.058, 6.115, 8.508], [2.74, 9.929, 10.747], [5.565, 9.463, 7.432], [1.804, 0.98, 8.556], [0.29, 5.312, 10.362], [3.583, 2.873, 5.776], [0.832, 9.074, 6.438], [8.936, 0.79, 9.872], [8.568, 6.41, 6.998], [1.855, 10.128, 9.411], [7.041, 9.083, 7.994], [3.903, 4.361, 8.073], [10.443, 7.922, 13.012], [1.005, 6.893, 8.111], [4.42, 4.039, 6.559], [9.868, 6.897, 6.108], [5.604, 7.96, 11.599], [6.691, 1.619, 11.784], [9.535, 0.22, 5.43], [8.294, 2.97, 8.059], [0.004, 10.213, 11.76], [4.216, 9.6, 10.232], [8.001, 0.454, 5.962], [0.483, 0.132, 6.164], [3.167, 1.306, 5.985], [6.786, 10.088, 5.224], [8.024, 4.979, 6.375], [3.467, 4.943, 11.618], [7.959, 1.229, 17.419], [10.244, 4.092, 11.302], [7.524, 7.674, 7.24], [7.779, 2.079, 5.784], [0.487, 0.898, 7.611], [6.789, 9.084, 9.571], [9.52, 4.46, 12.706], [7.997, 10.326, 7.491], [5.934, 3.531, 6.766], [3.774, 6.914, 6.195], [8.311, 2.297, 9.55], [2.216, 2.352, 11.087], [2.058, 8.71, 11.559], [7.532, 3.424, 6.707], [4.982, 5.42, 12.022], [3.947, 5.738, 8.946], [5.308, 9.598, 5.835], [4.627, 8.132, 5.484], [0.841, 7.464, 6.587], [4.285, 0.281, 5.418], [6.832, 2.237, 10.255], [5.938, 0.184, 11.677], [8.191, 9.194, 11.717], [8.928, 0.063, 11.356], [4.343, 5.45, 5.731], [10.428, 6.524, 9.324], [5.939, 6.443, 11.091], [9.18, 3.341, 10.388], [2.402, 5.361, 12.731], [3.464, 3.342, 11.359], [3.002, 5.686, 10.237], [8.249, 1.246, 12.293], [1.712, 0.873, 5.353], [2.468, 5.025, 14.322], [7.417, 6.094, 11.555], [3.775, 3.019, 21.545], [7.873, 5.302, 16.19], [2.844, 5.97, 17.439], [8.976, 8.266, 23.499], [5.723, 8.328, 17.258], [10.272, 3.014, 23.128], [2.361, 8.267, 22.027], [5.024, 3.015, 23.129], [6.496, 10.015, 21.737], [7.96, 10.12, 18.573], [0.724, 0.732, 17.434], [9.025, 6.514, 21.542], [1.153, 9.522, 18.273], [8.975, 1.268, 23.499], [10.272, 6.514, 23.127], [10.274, 10.014, 23.128], [7.61, 1.265, 22.024], [4.152, 10.382, 19.462], [6.653, 3.847, 16.973], [2.77, 6.579, 19.287], [4.995, 4.527, 19.181], [9.024, 10.014, 21.542], [3.727, 8.268, 23.503], [0.627, 5.897, 16.93], [2.418, 1.368, 15.163], [3.726, 4.771, 23.503], [2.36, 4.768, 22.028], [6.101, 6.189, 19.505], [1.238, 8.204, 16.824], [0.917, 4.765, 23.55], [3.726, 1.268, 23.502], [8.976, 4.766, 23.5], [1.247, 6.517, 21.738], [3.13, 2.994, 17.432], [9.026, 3.015, 21.541], [6.169, 8.264, 23.547], [8.097, 3.621, 14.857], [6.498, 3.014, 21.739], [2.371, 8.629, 19.771], [5.024, 10.014, 23.128], [3.785, 0.034, 15.636], [7.501, 7.895, 19.783], [6.168, 1.264, 23.55], [1.42, 3.863, 14.723], [1.247, 3.015, 21.74], [1.247, 10.017, 21.739], [7.611, 4.765, 22.024], [2.552, 1.211, 19.874], [2.359, 1.266, 22.028], [9.313, 6.976, 19.424], [3.313, 10.15, 17.631], [7.61, 8.265, 22.024], [3.444, 2.998, 19.421], [4.644, 7.539, 19.002], [9.8, 5.478, 15.403], [3.775, 10.016, 21.544], [5.023, 6.514, 23.128], [6.496, 6.514, 21.737], [3.776, 6.518, 21.543], [9.775, 8.978, 18.882], [9.074, 6.223, 17.642], [0.918, 8.265, 23.551], [3.969, 4.743, 14.779], [7.515, 8.925, 16.898], [1.298, 2.409, 16.494], [5.909, 9.802, 18.674], [0.536, 4.024, 17.393], [0.918, 1.264, 23.552], [7.703, 4.995, 19.828], [6.168, 4.764, 23.55], [5.027, 1.718, 19.286], [2.372, 9.436, 14.489], [10.202, 2.033, 15.059], [7.699, 1.075, 19.955], [8.386, 8.116, 13.592], [2.442, 4.714, 19.967], [9.994, 3.848, 14.435], [7.113, 4.574, 13.096], [7.213, 6.286, 14.61], [0.742, 6.626, 18.956], [0.542, 0.152, 14.139], [7.764, 1.265, 15.279], [6.292, 6.364, 17.429], [6.996, 2.812, 18.924], [2.536, 7.935, 15.488], [4.322, 8.374, 15.823], [1.824, 6.334, 15.072], [9.003, 9.999, 14.516], [0.904, 3.012, 11.776], [4.571, 4.601, 16.804], [5.621, 0.535, 15.398], [6.157, 2.643, 12.849]]}, "run_times": ["melt and quench of 2 cells with the learned potential PET-MAD, 64 runs (164 atoms): 2,831 to 5,038 s each on 4 vCPUs (AMD EPYC, Intel Xeon).", "r²SCAN relaxation, 128 runs (164 atoms): 103 to 878 s each on 16 vCPUs (AMD EPYC, Intel Xeon).", "HSE06 single point, 4 runs (164 atoms): 434 to 702 s each on 16 vCPUs (AMD EPYC, Intel Xeon)."]}